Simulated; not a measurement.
{"formula": "Nb2.25Ti0.75B4", "space_group": "Immm", "property": "random alloy", "of": {"alloy": "(Nb1-xTix)3B4", "x": 0.25}, "method": {"name": "r²SCAN on a special quasirandom cell of 56 atoms, at 0 K and without the entropy of mixing", "program": "The DFT code, and icet 4.0 for the arrangement", "known_error": "We have no test on such alloys, and in our tests on eight alloys of two metals, the mixing energy missed the measured or fitted one by 17 meV per atom on average, and by 48 in Cu–Au."}, "notes": ["Neither end member was found to have moments, and the cell was calculated without spin.", "Ti is spread evenly over 2 kinds of site, though real atoms may prefer one."], "values": {"mixing_energy_meV_per_atom": -26.0, "interaction_parameter_eV_per_shared_site": -0.324, "formation_energy_eV_per_atom": -0.902, "density_g_per_cm3": 6.66, "volume_Å3_per_atom": 10.26, "volume_above_vegards_law_percent": 0.0}, "structure": {"cell": {"a": 3.115, "b": 3.297, "c": 13.984}, "sites": [[{"Nb": 0.75, "Ti": 0.25}, "2a", 0, 0, 0], [{"Nb": 0.75, "Ti": 0.25}, "4j", 0.5, 0, 0.1851], ["B", "4i", 0, 0, 0.4358], ["B", "4j", 0.5, 0, 0.3679]], "relaxed_in": "r²SCAN", "starting_structure": "one between the relaxed Nb3B4 and Ti3B4, both begun in the structure of Nb3B4, which is a calculated one from the Materials Project"}, "ground_state": {"method": "r²SCAN", "program": "dft", "energy_above_hull_meV_per_atom": 30}, "notes_on_the_results": {"notes": ["Among measured and predicted phases the hull is of Nb5B6 (Cmmm), TiB2 (P6/mmm) and NbB (Cmcm), and lies 56 meV per atom below the end members in this structure, from which the mixing energy is taken.", "The mixing energy takes the end members on the cell's own k-points, and would be −26.1 meV per atom with them on their usual meshes. In our tests on small cells of metals, the k-points left errors of up to 4 meV per atom in the mixing energy.", "The structure is the supercell's average, in Nb3B4's symmetry, and the atoms lie up to 0.05 Å from its sites. A learned potential took the relaxation's first steps, and DFT finished it.", "The formation energy is relative to bcc Nb, ω-Ti (lower in r²SCAN than its usual form) and α-rhombohedral B."]}, "run_times": {"this_property": ["r²SCAN single point, 16 runs: from 5 s (7 atoms, 480 k-points, light settings) to 35 s (7 atoms, 1,440 k-points) on 4 vCPUs, summing to 3.8 min.", "r²SCAN single point, 4 runs: from 8 s (14 atoms, 288 k-points, spin-polarised, light settings) to 2.6 min (56 atoms, 180 k-points) on 16 vCPUs (AMD EPYC), summing to 3.1 min.", "r²SCAN relaxation (7 atoms, 512 k-points, 5 steps): 11 s on 4 vCPUs (AMD EPYC).", "r²SCAN relaxation, 4 runs: from 7 s (7 atoms, 1,296 k-points, 5 steps) to 2.5 min (56 atoms, 80 k-points, 5 steps) on 16 vCPUs (AMD EPYC), summing to 2.9 min.", "r²SCAN single point with band energies, 2 runs (7 atoms): 7 s (675 k-points, bands at 535 k-points) and 8 s (640 k-points, bands at 512 k-points) on 16 vCPUs (AMD EPYC).", "The learned potential PET-MAD, first guess at the structure, which DFT may not use (7 atoms): 13 s on 4 vCPUs (AMD EPYC).", "The learned potential PET-MAD, relaxations of the shaken end members, with the choice of their supercell (56 atoms): 22 s on 4 vCPUs (Intel Xeon).", "icet and the learned potential PET-MAD, search for a special quasirandom structure, and its relaxation to start DFT from (56 atoms): 26 s on 4 vCPUs (Intel Xeon).", "Together these used 2.0 vCPU-hours.", "Its runs, timed or not, include those on its pure end members."]}}